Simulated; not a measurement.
{"material": "amorphous La₈₁Al₁₄Hf₅ oxynitride with 5% N", "family": "amorphous high-κ oxides", "design": {"base": "La", "second": "Hf", "second_percent": 5, "third": "Al", "third_percent": 14, "fourth": null, "fourth_percent": 0, "nitrogen": 5}, "nominal_atomic_percent": {"Al": 5.63, "Hf": 2.01, "La": 32.56, "N": 2.99, "O": 56.81}, "method": "One cell of this glass, which learned potentials quenched from the melt and DFT then relaxed. One cell's values scatter about the glass's. Springs kept the hot anions from pairing. So fast a quench leaves more disorder than a real glass has, and the composition may really crystallise or unmix. VASP then calculated the cells in r²SCAN+rVV10 at one k-point, without spin. A cell counts as relaxed if no force is over 0.15 eV/Å. A learned potential proposes how the ions follow a strain or a field, and directions in which it slides are pinned. That can leave one cell's modulus a fifth too high. The moduli are Voigt's averages, an upper bound. Neighbours are counted within 1.32 times the cation's usual distance to its three nearest anions, and their means are over the cations. The mean bond length averages each kind of bond's median. The formation energy is from the elements' crystals and molecules, whose runs had their own cutoff and k-meshes, with no correction. The electrons' responses are plain r²SCAN's. The spectrum is of independent electrons on a finer mesh, with the empty bands raised by HSE06's shift. Tauc's line is fitted where α is 30,000 to 200,000 per cm, and no gap is given where it ends well below the cells' lowest transitions. The index is at 633 nm, from ε∞ in a finite field, with that spectrum's dispersion.", "check_against_measurements": {"summary": "Against measurements on dense films and bulk glasses of oxides and oxynitrides, this method's mean error, and its root-mean-square error in a change, were: density 1% low and 5% (45 cases); Young's modulus 18% low and 21% (29 cases); index 1% high and 3% (34 cases); dielectric constant κ 3% low and 37% (76 cases); Tauc gap 13% low and 23% (31 cases, and 1 with no value). Over amorphous materials of all sorts, they were 1% high and 2% for 50 bond lengths, and 1% high and 13% for 53 coordination numbers. No formation energy or thermal conductivity was compared.", "properties": {"density": {"bar": "met", "least_change_taken_as_resolved": "12%"}, "Young's modulus": {"bar": "missed, with an error in a change of 21% (23% among films), against a bar of 11% and 64% for predicting no change", "least_change_taken_as_resolved": "26%"}, "refractive index": {"bar": "missed, with an error in a change of 4.1% among films, against a bar of 3.5% and 19% for predicting no change", "least_change_taken_as_resolved": "7%"}, "dielectric constant κ": {"bar": "missed, with an error in a change of 37% (45% among films), against a bar of 15% and 90% for predicting no change", "least_change_taken_as_resolved": "57%"}, "Tauc gap": {"bar": "missed, with an error in a change of 23%, against a bar of 9% and 39% for predicting no change", "least_change_taken_as_resolved": "26%"}, "mean bond length": {"bar": "missed, with an error in a change of 2.7% among films, against a bar of 2% and 22% for predicting no change", "least_change_taken_as_resolved": "4%"}, "mean coordination number": {"bar": "missed, with an error in a change of 13% (15% among films), against a bar of 10% and 69% for predicting no change", "least_change_taken_as_resolved": "17%"}}}, "known_limit": "In the comparison with measurements, five of nine films with much La or Zr had a calculated κ of 1.6 to 1.8 times the measured one, though two of LaLuO₃ had a third too little. So a rise in κ that comes from adding either may not be real.", "atoms_in_the_cell": {"Al": 5, "Hf": 2, "La": 32, "N": 3, "O": 55}, "density_g_per_cm3": 6.302, "youngs_modulus_gpa": 90.131, "mean_coordination": 6.462, "mean_bond_length_angstrom": 2.424, "formation_energy_ev_per_atom": -3.536, "bulk_modulus_gpa": 95.351, "shear_modulus_gpa": 33.57, "failures": [], "structure_from_the_learned_potential": {"cubic_cell_side_angstrom": 11.598, "positions_angstrom": {"Al": [[8.472, 11.444, 0.05], [3.818, 6.729, 0.947], [2.925, 2.699, 6.373], [10.133, 3.413, 1.492], [6.58, 6.534, 5.669]], "Hf": [[0.248, 9.415, 7.802], [6.024, 6.21, 9.249]], "La": [[6.315, 9.217, 3.859], [5.877, 11.569, 8.592], [4.384, 0.696, 4.359], [8.943, 5.774, 3.572], [0.822, 6.354, 1.969], [11.478, 3.362, 5.959], [2.789, 9.527, 2.467], [0.231, 3.609, 9.877], [9.094, 0.996, 2.899], [10.026, 9.171, 1.899], [7.805, 0.635, 5.864], [0.542, 7.277, 10.188], [0.856, 11.362, 4.814], [10.219, 0.76, 8.434], [8.964, 5.895, 11.507], [7.397, 2.668, 10.453], [0.483, 6.812, 5.384], [8.8, 9.231, 9.321], [3.633, 9.013, 10.071], [2.81, 5.625, 7.908], [2.42, 0.763, 8.973], [3.819, 3.944, 10.966], [6.291, 3.44, 2.738], [0.76, 0.488, 0.621], [3.747, 9.026, 6.445], [3.71, 5.889, 4.179], [6.437, 8.454, 0.558], [2.121, 3.001, 2.606], [5.825, 3.643, 6.965], [9.427, 9.011, 5.626], [9.471, 5.587, 7.815], [4.76, 0.444, 0.547]], "N": [[10.266, 7.958, 7.719], [2.994, 10.401, 4.647], [4.887, 4.555, 8.885]], "O": [[7.696, 4.854, 9.726], [2.683, 6.965, 6.026], [7.194, 1.869, 7.784], [2.448, 7.754, 0.389], [6.798, 1.524, 3.967], [9.605, 3.32, 11.411], [1.873, 5.345, 10.14], [7.361, 0.923, 0.859], [10.493, 5.101, 1.713], [2.042, 7.521, 3.423], [4.95, 6.579, 11.167], [0.256, 1.237, 9.952], [7.881, 7.474, 4.979], [6.937, 6.023, 7.312], [8.38, 0.267, 9.942], [4.33, 1.663, 6.644], [8.057, 7.266, 1.78], [0.679, 11.401, 7.403], [2.676, 11.018, 11.085], [10.957, 10.022, 9.503], [10.845, 7.592, 0.41], [9.98, 11.554, 0.976], [0.508, 10.41, 2.525], [5.216, 10.342, 2.148], [6.428, 5.057, 4.688], [10.059, 1.178, 5.234], [3.825, 10.569, 8.288], [10.572, 5.663, 9.886], [4.728, 7.539, 2.223], [4.788, 1.421, 9.923], [2.911, 0.729, 2.226], [3.657, 4.293, 6.113], [8.365, 9.691, 0.141], [8.696, 3.361, 2.556], [1.91, 2.008, 5.08], [0.504, 5.297, 7.238], [1.217, 4.875, 3.97], [4.678, 7.534, 8.466], [0.162, 9.297, 5.742], [1.832, 8.418, 8.442], [10.56, 7.48, 3.593], [8.692, 10.558, 7.311], [1.999, 2.641, 0.056], [11.279, 2.235, 2.126], [7.5, 7.47, 10.192], [3.135, 5.22, 1.564], [8.553, 10.312, 3.748], [1.917, 2.852, 7.833], [5.233, 7.565, 5.236], [4.221, 3.069, 3.51], [5.739, 3.203, 0.478], [5.954, 10.647, 5.644], [9.957, 5.107, 5.529], [5.589, 10.2, 10.606], [10.337, 3.098, 8.034]]}}, "structure_relaxed_by_dft": {"cubic_cell_side_angstrom": 11.558, "positions_angstrom": {"Al": [[8.242, 11.536, 0.227], [3.725, 6.735, 0.907], [3.059, 2.641, 6.312], [10.121, 3.323, 1.41], [6.579, 6.47, 5.544]], "Hf": [[0.272, 9.433, 7.814], [6.046, 6.229, 9.138]], "La": [[6.337, 9.12, 3.73], [5.921, 11.534, 8.812], [4.358, 0.563, 4.283], [8.938, 5.681, 3.53], [0.76, 6.317, 1.965], [11.557, 3.399, 5.905], [2.674, 9.493, 2.469], [0.301, 3.611, 9.857], [9.141, 1.013, 3.124], [9.858, 9.099, 1.982], [7.612, 0.54, 5.952], [0.512, 7.26, 10.156], [0.818, 11.327, 4.777], [10.116, 0.856, 8.381], [8.883, 5.823, 11.439], [7.408, 2.757, 10.354], [0.493, 6.89, 5.365], [8.938, 9.258, 9.593], [3.578, 8.966, 10.038], [2.844, 5.572, 7.841], [2.367, 0.776, 8.982], [3.967, 3.971, 10.963], [6.381, 3.344, 2.559], [0.591, 0.337, 0.592], [3.859, 9.015, 6.448], [3.681, 5.948, 4.121], [6.358, 8.342, 0.534], [2.085, 2.887, 2.499], [5.936, 3.633, 6.902], [9.25, 8.995, 5.84], [9.479, 5.553, 7.791], [4.492, 0.507, 0.666]], "N": [[10.258, 7.981, 7.841], [2.887, 10.327, 4.714], [4.933, 4.55, 8.821]], "O": [[7.793, 4.903, 9.46], [2.718, 6.955, 5.984], [7.262, 1.875, 7.861], [2.319, 7.734, 0.426], [6.863, 1.586, 4.114], [9.629, 3.219, 11.291], [1.967, 5.325, 10.098], [7.109, 1.135, 0.91], [10.479, 5.02, 1.572], [1.999, 7.468, 3.433], [4.806, 6.678, 11.044], [0.218, 1.248, 9.899], [7.913, 7.4, 4.92], [6.893, 6.025, 7.205], [8.321, 0.271, 10.044], [4.493, 1.643, 6.569], [7.972, 7.226, 1.831], [0.657, 11.416, 7.394], [2.587, 10.937, 11.041], [11.117, 9.985, 9.618], [10.553, 7.665, 0.244], [9.77, 0.031, 1.117], [0.324, 10.208, 2.533], [5.019, 10.501, 2.395], [6.414, 4.991, 4.573], [10.024, 1.139, 5.369], [3.851, 10.586, 8.321], [10.583, 5.603, 9.875], [4.623, 7.611, 2.156], [4.911, 1.561, 10.09], [2.395, 0.508, 2.252], [3.758, 4.225, 5.936], [8.132, 9.777, 0.349], [8.758, 3.292, 2.547], [2.101, 1.977, 4.967], [0.549, 5.31, 7.208], [1.22, 4.812, 3.939], [4.713, 7.554, 8.372], [0.004, 9.311, 5.755], [1.837, 8.369, 8.36], [10.609, 7.293, 3.459], [8.515, 10.483, 7.519], [2.157, 2.537, 11.544], [11.31, 2.209, 2.084], [7.46, 7.467, 10.188], [3.16, 5.204, 1.587], [8.506, 10.27, 3.869], [2.015, 2.846, 7.731], [5.252, 7.526, 5.12], [4.387, 2.325, 2.448], [6.231, 4.009, 0.338], [5.894, 10.478, 5.558], [9.964, 5.058, 5.487], [5.47, 10.172, 10.706], [10.374, 3.122, 7.988]]}}, "run_times": ["melt and quench on the learned potential PET-MAD-S 1.6 (with VASP's single points, to correct its pressure), 6 runs (97 to 102 atoms): 6,593 to 16,364 s each on 4 vCPUs (AMD EPYC).", "r²SCAN+rVV10 relaxation in VASP, 6 runs (97 to 102 atoms): 1,093 to 9,157 s each on 16 vCPUs (AMD EPYC, Intel Xeon).", "r²SCAN response to a field in VASP, 4 runs (97 to 102 atoms): 3,300 to 5,521 s each on 16 vCPUs (AMD EPYC).", "r²SCAN+rVV10 force constants in VASP, 4 runs (97 to 102 atoms): 1,170 to 3,433 s each on 16 vCPUs (AMD EPYC).", "r²SCAN+rVV10 elastic constants in VASP, 6 runs (97 to 102 atoms): 2,184 to 5,235 s each on 16 vCPUs (AMD EPYC, Intel Xeon).", "HSE06 levels in VASP, 4 runs (97 to 102 atoms): 561 to 657 s each on 16 vCPUs (AMD EPYC).", "r²SCAN optical spectrum in VASP, 4 runs (97 to 102 atoms): 1,363 to 2,899 s each on 16 vCPUs (AMD EPYC, Intel Xeon)."]}